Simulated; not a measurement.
{"formula": "Y6NiI10", "space_group": "P-1", "property": "effective masses", "method": {"name": "r²SCAN+rVV10 without spin–orbit coupling or phonons, as the bare bands' conductivity masses, averaged over each edge's carriers at 300 K", "program": "The DFT code and BoltzTraP2 26.3.1", "known_error": "We have no test on the edges of a gap that may lie between d levels, whose masses depend strongly on the functional."}, "notes": ["A carrier's mass is the harmonic mean over directions.", "The distance to the next band is the least at one k-point, among the states within 0.1 eV of the edge.", "Coordinates of k are in the reciprocal axes of the conventional cell."], "caution": "The crystal's structure or ground state is in some doubt; see the notes after the results.", "values": {"electron_mass_mₑ": 0.77, "electron_masses_by_direction_mₑ": {"at 13° from [11−1]": 0.63, "at 19° from [1−10]": 0.67, "at 22° from [111]": 1.3}, "electron_density_of_states_mass_mₑ": 1.4, "effective_density_of_conduction_states_at_300_K_per_cm3": 4.2e+19, "conduction_bottom_at": "zone-boundary point k = (0, 0, 0.5)", "distance_to_the_next_conduction_band_eV": 0.05, "hole_mass_mₑ": 1.9, "hole_masses_by_direction_mₑ": {"at 18° from b": 0.98, "at 28° from the normal to the bc plane": 2.3, "at 9° from the normal to the ab plane": 7.6}, "hole_density_of_states_mass_mₑ": 2.4, "effective_density_of_valence_states_at_300_K_per_cm3": 9.6e+19, "valence_top_at": "zone-boundary point k = (0.5, 0, −0.5)", "distance_to_the_next_valence_band_eV": 0.07}, "structure": {"cell": {"a": 7.572, "b": 9.507, "c": 9.516, "alpha": 107.5, "beta": 97.12, "gamma": 105.09}, "sites": [["Y", "2i", 0.0284, 0.7153, 0.9142], ["Y", "2i", 0.1125, 0.0387, 0.7597], ["Y", "2i", 0.3475, 0.1246, 0.1645], ["Ni", "1a", 0, 0, 0], ["I", "2i", 0.0875, 0.3737, 0.8141], ["I", "2i", 0.2157, 0.7342, 0.6438], ["I", "2i", 0.2688, 0.0907, 0.4683], ["I", "2i", 0.3632, 0.4612, 0.2773], ["I", "2i", 0.4516, 0.8101, 0.0948]], "relaxed_in": "r²SCAN+rVV10", "starting_structure": "a measured one from the Crystallography Open Database"}, "ground_state": {"method": "r²SCAN+rVV10", "program": "dft", "energy_above_hull_meV_per_atom": 0, "magnetic_order": "none"}, "notes_on_the_results": {"notes": ["The remaining notes are on the crystal's structure and ground state.", "At its size, the gap in r²SCAN+rVV10 is typically 20 to 40% too narrow, by our tests, and can be under half the real one."]}, "run_times": {"this_property": ["r²SCAN+rVV10 single point with band energies, 6 runs (17 atoms, 36 k-points): from 15 s (bands at 14 k-points) to 57 s (bands at 320 k-points) on 16 vCPUs (AMD EPYC), summing to 4.4 min.", "BoltzTraP2, band interpolation and Boltzmann transport (17 atoms, 7 bands, 577 irreducible k-points): 22 s on 4 vCPUs (Intel Xeon).", "Together these used 72 vCPU-minutes."]}}